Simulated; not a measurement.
{"formula": "Mg2RuB6", "space_group": "Pbam", "property": "orbital make-up of the electronic states", "method": {"name": "r²SCAN, with Löwdin's projections of the states", "program": "our DFT code", "known_error": "In our tests on 61 crystals, our DFT code and VASP agreed within 0.05 eV on a centre and 1 point on a share nine times in ten, but another choice of orbitals often changes a share by 10 to 60% of itself, and typically moves a centre by 0.1 eV, or by 0.3 for an early metal's d and 0.7 for a metal's p."}, "notes": ["Our DFT code projects the states on free atoms' orbitals, made orthogonal by Löwdin's method, and our own script averages over energy, so counts and shares are approximate.", "A shell's centre is the mean energy of the middle 80% of its filled states, over all its element's atoms, and its marks are the means around their 10% and 90% points. Its count includes its share of the bonds, so a formally empty shell has one too.", "Energies are from the Fermi level, and states are counted down to −12 eV, or −17 for B 2p. A shell may have gaps between its marks, so its centre is a mean and needn't be a level. Weight in a distant band can pull a mark far out, and the centre too.", "Densities of states are of both spins, and are converged to about 5%, except beside narrow peaks and in dips. Those at the Fermi level are averaged over about 0.1 eV, so beside a steep edge they take in its tail.", "The rest of the states lies in shells that aren't named, such as most elements' outer s, or in no orbital, as between the atoms. Most metals' empty p shells aren't projected on, so their neighbours' counts and shares take in part of that weight."], "structure": {"cell": {"a": 8.861, "b": 11, "c": 3.447}, "sites": [["Mg", "4g", 0.055, 0.1301, 0], ["Mg", "4g", 0.1698, 0.4135, 0], ["Ru", "4g", 0.1436, 0.68, 0], ["B", "4h", 0.019, 0.2886, 0.5], ["B", "4h", 0.0555, 0.564, 0.5], ["B", "4h", 0.0928, 0.9747, 0.5], ["B", "4h", 0.1329, 0.8196, 0.5], ["B", "4h", 0.2017, 0.2395, 0.5], ["B", "4h", 0.2435, 0.0792, 0.5]], "relaxed_in": "r²SCAN", "starting_structure": "a calculated one from the Open Quantum Materials Database"}, "values": {"filled_shells": {"Ru 4d": {"electrons_per_atom": 7.2, "centre_eV": -2.87, "lower_mark_eV": -6.8, "upper_mark_eV": -0.6}, "B 2p": {"electrons_per_atom": 2.7, "centre_eV": -4.14, "lower_mark_eV": -9.2, "upper_mark_eV": -0.9}}, "states_at_the_fermi_level_per_eV_per_atom": 0.24, "mean_states_per_eV_per_atom_in_ranges_from_the_fermi_level": {"−1.5 to 0 eV": 0.4, "−0.3 to 0 eV": 0.27, "0 to 0.3 eV": 0.21, "0 to 1.5 eV": 0.11}, "shares_at_the_fermi_level_percent": {"B 2p": 69, "Ru 4d": 26, "the rest": 4}, "states_at_the_fermi_level_per_eV_per_atom_of_its_element": {"Ru 4d": 0.57, "B 2p": 0.25}}, "ground_state": {"method": "r²SCAN", "program": "our DFT code", "energy_above_hull_meV_per_atom": 0, "magnetic_order": "none"}, "notes_on_the_results": {"notes": ["Within 1.5 eV of the Fermi level the density of states, per eV and atom and averaged over about 0.1 eV, is highest (0.53) at −1.15 eV. Within 1.5 eV of the Fermi level it is lowest (0.022) at +0.90 eV."]}, "run_times": {"this_property": ["Our DFT code, r²SCAN single point with density of states (36 atoms, 160 k-points, 912-point k-mesh for the density of states): 62 s on 16 vCPUs (AMD EPYC)."]}}